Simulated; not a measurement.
{"formula": "InAlP2", "space_group": "I-42d", "property": "an insulator's quasiparticle gap, with spin–orbit coupling", "method": {"name": "G₀W₀ with spin–orbit coupling, starting from the crystal as relaxed in r²SCAN", "program": "dft", "run_in": "G₀W₀ with spin–orbit coupling", "as_run": ["G₀W₀ from r²SCAN, by the DFT code, on the structure that r²SCAN relaxed in the DFT code, with the screening's full dependence on frequency and without phonons. Each band edge is then moved as spin–orbit coupling moves it in r²SCAN."], "by_quantity": ["band gap, least direct gap: G₀W₀ from r²SCAN, plus r²SCAN's shift by spin–orbit coupling"], "in_general": "One step of many-body perturbation theory corrects the band edges, usually r²SCAN's. With elements beyond Ni, each then moves as spin–orbit coupling moves it in r²SCAN. Excitons and phonons are left out. On 23 heavy-atom crystals it missed measured gaps by 0.2 eV on average and 0.9 at worst, mostly too wide. Beyond those, CsF's was 0.8 too narrow. Copper's filled d levels make gaps about 1 eV too narrow, probably partly because our basis is incomplete. The DFT code calculates the quasiparticle levels, and r²SCAN's with and without the coupling. Our own scripts extrapolate the first in plane waves and k-points, interpolate them onto the crystal's denser bands, and add the coupling's effect.", "caveats": ["No parameter was fitted to measurement, but r²SCAN is G₀W₀'s usual start here because it came nearest to measured gaps in tests, which may have included this crystal.", "The real crystal is zinc blende with In and Al at random. This is an ordered model of it, of the chalcopyrite type."]}, "notes": ["G₀W₀ from r²SCAN, by the DFT code, on the structure that r²SCAN relaxed in the DFT code, with the screening's full dependence on frequency and without phonons. Each band edge is then moved as spin–orbit coupling moves it in r²SCAN."], "values": {"band_gap_by_G₀W₀_plus_r²SCAN's_shift_by_spin–orbit_coupling_in_eV": 2.55, "least_direct_gap_by_G₀W₀_plus_r²SCAN's_shift_by_spin–orbit_coupling_in_eV": 2.55, "excess_of_the_least_direct_gap_over_the_band_gap_by_G₀W₀_plus_r²SCAN's_shift_by_spin–orbit_coupling_in_eV": 0}, "structure": {"cell": {"a": 5.691, "c": 11.327}, "sites": [["In", "4a", 0, 0, 0], ["Al", "4b", 0, 0, 0.5], ["P", "8d", 0.2773, 0.25, 0.125]], "relaxed_in": "r²SCAN", "starting_structure": "a calculated one from the Alexandria database"}, "notes_on_the_results": {"notes": ["Band gap in G₀W₀, with spin–orbit coupling: 2.55 eV, direct, at Γ. Without the coupling the band gap is 2.57 eV. The steps and the error that follow are of that gap.", "In r²SCAN, G₀W₀'s two edge states lie 2.00 eV apart. With bare exact exchange in place of r²SCAN's exchange and correlation they would lie 7.2 eV apart, so screening takes back 4.6 eV. The quasiparticles' weights Z are 0.77 at the top and 0.80 at the bottom.", "Convergence: 75 k-points, with the screening and the empty bands cut off at 100 eV, give an unconverged 2.38 eV. Extrapolating the mesh, from 32 and 75 points, changes that by +0.01 eV. Extrapolating the basis, by runs with harder PAW files and cutoffs of up to 260 eV on a coarser mesh, and by a remainder that is fitted to higher cutoffs in small cells, changes it by +0.18 eV. The numerical error is about ±0.06 eV, mostly from the basis."], "on_the_method": {"caveats": ["The numerical error is about ±0.06 eV, mostly from the basis."], "uncertainty_of_the_calculation": {"band gap": "0.06 eV"}}}, "run_times": {"this_calculation": ["G₀W₀@r²SCAN quasiparticle energies with their ground state, 7 runs (8 atoms): from 11 s (4 k-points, 442 bands, 100 eV screening cutoff) to 75 s (75 k-points, 442 bands, 100 eV screening cutoff) on 4 vCPUs (AMD EPYC), summing to 4.3 min.", "r²SCAN single point with band energies (8 atoms, 75 k-points, bands at 15 k-points): 9 s on 4 vCPUs (AMD EPYC).", "r²SCAN+SOC single point with band energies (8 atoms, 75 k-points, with a search for the band edges over many further k-points): 10 s on 16 vCPUs (AMD EPYC).", "Together these used 20 vCPU-minutes."]}}